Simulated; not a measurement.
{"formula": "KNaRhF6", "space_group": "P312", "property": "magnetic ground state among collinear orders", "method": {"name": "r²SCAN", "program": "dft", "known_error": "On insulators without a U in our tests, it told rightly whether a magnet has a net moment or is an antiferromagnet in 124 of 135, missed measured ordered moments by 0.4 μB on average, and gave an order to 9 of 22 that really have none. Its competing phases and elements may have used any of our builds. Put on one zero, their energies agreed within 0.13 meV per atom in nine of ten, but about one magnetic run in fifty ended in another state."}, "notes": ["The moments are spins alone, and a site's is that within a sphere whose radius is about 0.4 of its atom's shortest bond. That holds only a third to three quarters of a 4d or 5d ion's spin."], "caution": "Some of these results are doubtful; see the notes after them.", "values": {"magnetic_order": "antiferromagnetic", "kind_of_order_is_decided_in_this_method": false, "net_moment_μB_per_formula_unit": 0.0, "site_moments_μB": {"Rh": [0.59, -0.59], "F": [0.04, -0.04]}, "list_of_orders": [{"order": "the ground state's order (spins opposed in all of the Rh–Rh pairs at 5.48 Å and 2/3 at 5.63 Å)", "energy_meV_per_magnetic_atom": -0.4}, {"order": "spins opposed in all of the Rh–Rh pairs at 5.48 Å and none at 5.63 Å", "energy_meV_per_magnetic_atom": -0.4}, {"order": "spins opposed in none of the Rh–Rh pairs at 5.48 Å and 2/3 at 5.63 Å", "energy_meV_per_magnetic_atom": 0.0}, {"order": "parallel spins", "energy_meV_per_magnetic_atom": 0}]}, "structure": {"cell": {"a": 5.635, "c": 5.483}, "sites": [["K", "1a", 0, 0, 0], ["Na", "1d", "1/3", "2/3", 0.5], ["Rh", "1f", "2/3", "1/3", 0.5], ["F", "6l", 0.3892, 0.0492, 0.6984]], "relaxed_in": "r²SCAN", "starting_structure": "a calculated one from the Alexandria database"}, "ground_state": {"method": "r²SCAN", "program": "dft", "energy_above_hull_meV_per_atom": 21}, "notes_on_the_results": {"notes": ["By their coarse meshes of k-points, the list's energies can be several meV off.", "The lowest orders that were compared lie within 1 meV per magnetic atom of each other, so in this method the crystal would order only below about 10 K, if at all, unless other pairs of spins couple more strongly.", "The magnetic order is undecided, since the lowest states are too close to rank with confidence. One of them has a net moment of 1.0 μB per formula unit, and the values are for another. Spins are opposed in all of the Rh–Rh pairs at 5.48 Å and in 2/3 at 5.63 Å. The spins form alternating (101) layers, 3.6 Å apart.", "This is the lowest state found from five collinear starts. The list's distances and energies, per Rh, are from rougher runs with fewer k-points, on the structure relaxed from parallel spins. With the full k-points, and relaxed only where that promised a gain, this state lies 0.4 meV per Rh below parallel spins. Relaxing this order promised next to no gain, so its structure is the one to which the parallel start relaxed. The gap depends on the order: in r²SCAN and on the same k-points, another state, with a net moment of 1.0 μB per formula unit, has a gap that is 0.11 eV narrower. The list leaves out the state without moments, which lies at +307.", "Without a U, the gap in r²SCAN of a compound with moments on an open d shell can be several times too narrow.", "The ground state leaves out spin–orbit coupling, which is strong on Rh, and can change or remove the moments, and with them the order and any gap."]}}